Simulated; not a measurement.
{"film": "amorphous InGaZnO₄ of low density (5.24 g/cm³)", "defect": "one added H", "series": "Added H atoms in amorphous InGaZnO₄ of low density (5.24 g/cm³), from site to site", "method": "Plane-wave PAW DFT in our DFT code, at the one k-point (¼, ¼, ¼) and at the film's own fixed lattice. r²SCAN found the structures, with the middle of a smooth cutoff at 330 eV in the searches and then at 540 eV. HSE06, DD-PBE0 and HISS are single points at those structures, at 510 eV. DD-PBE0 has 1/ε∞ = 0.307 of exact exchange, by the film's calculated ε∞, and HISS is a double range-separated hybrid. An even number of electrons was relaxed without spin, and then tested for a lower magnetic state in r²SCAN, but in the hybrids only at saddles with a narrow gap. \"HSE06, relaxed\" is no single point, but has each structure converged again in HSE06. At each charge DFT relaxed starting structures about the site, and for a full shell that stayed there a learned potential proposed more. The lowest form at the site was taken, which needn't be the lowest in the cell. Where hops were searched, it then settled, step by step, into any lower minimum that it reaches with its electrons kept, either over less than 0.2 eV or, if that minimum is no hop away, by a way no higher than its lowest hop. Values are for the settled form unless they say otherwise. H was searched throughout one sphere, of radius 3.5 Å about an O, so its forms lie at different places. At +1 it's a hydroxyl. At −1 it was searched as H⁻ on metal, and separately as a hydroxyl beside two electrons that metals trap within 4.2 Å of the H, and a level takes the lower of those in each method unless it says otherwise. That second search mostly began by drawing two metals together as the O between them made way. It had no learned potential, hops or settling, so how fast its form arises is unknown, and charge 0 wasn't started from it. A hop moves an O or H by over 1.5 Å to another site, or changes what an H is bonded to. It keeps any trapped electrons at every minimum and saddle on its way, and in r²SCAN has a barrier back of at least 0.15 eV. Its barrier is r²SCAN's highest saddle over the start, with no zero-point energy or correction for images. Where it has several, those within 0.1 eV of that one were tested too, and some lower ones, as where its prefactor is large. Its rate adds the waiting time over any of them that lengthens the wait by a quarter or more in some method. An untested one may still be the slowest. A rate is along that one way, and counts no time in any minimum but the start. A hop's end may fall further. A single hop may be undone, so these aren't the activation energies of diffusion. Climbing-image nudged elastic bands (NEBs) ran towards the likeliest neighbouring minima. A saddle was sought at each hump, and any that converged was relaxed down both sides, until saddles, or NEBs with no hump, joined the two ends, or a few rounds had run. The lowest hops found are given, with each sort of end in turn. Rates are from harmonic transition-state theory with quantum modes and no thermal expansion, times Skodje and Truhlar's tunnelling factor for a parabolic barrier. A prefactor is one saddle's rate divided by exp(−barrier/kT), so it includes the zero-point energy, which the barrier leaves out. Every method's rate has r²SCAN's prefactor, in which any other mode within 15 cm⁻¹ of zero counts as 15. The modes are the whole cell's, at the lower cutoff. Structures and charges are r²SCAN's. In, Ga and Zn count as bonded to O within 2.65, 2.35 and 2.5 Å, and to H within 2.45, 2.2 and 2.25. A bond to O is broken or made if it passes that by 0.15 Å on both sides. Coordinates are in Å from the O, the vacant site, the H or the middle of two H.", "film's_making": "The film is modelled by 8 cubic, periodic and stoichiometric cells of 168 atoms, with no surface and no hydrogen of their own. A learned potential cooled each from a melt, at 10 K/ps from 1,900 to 700 K, in a swollen box that it then released, which left it less dense, with wider voids. r²SCAN relaxed the cells to zero pressure, though a cube keeps a shear stress of about 1 GPa, and aged them: it put a vacancy (neutral, and +2) or a proton at each O, or a hydride beside each metal atom, relaxed, undid that and relaxed again, and kept any form that was over 0.04 eV lower with no O–O or metal–metal bond. A wider search can still find lower ones. A sputtered or ALD film isn't made so, and its structure may differ.", "known_errors": "At 34 sites r²SCAN's search was repeated with twice the effort and another seed. Of their 50 lowest barriers, 37 stayed within 0.05 eV. The rest moved by a median of 24%, and three several-fold, mostly as the defect began in another form. At the full cutoff and with opposite finite differences, 12 hops' r²SCAN prefactors moved by 0.08 of a decade (root mean square; 20%), but the harmonic approximation itself wasn't tested. Converged again in cells eight times as large, in r²SCAN at the lower cutoff, 61 barriers moved by 0.10 eV (root mean square; 12% of their mean), and most where the defect rearranges the film widely. Nine more had saddles whose filled level lay over r²SCAN's conduction edge or within 0.3 eV of it, and at least four of those ionised. Even with their electrons kept at the defect, the nine fell by 25% on average (17% in HSE06 at those structures), and two by over 75%. At the same structures, 31 r²SCAN barriers differed in VASP by 0.05 eV (root mean square; 6%). Against the RPA at the same structures, 36 barriers of defects with H were on average 12% lower in r²SCAN, and 7 to 8% in HSE06 and DD-PBE0, while HISS's scattered by 12%. For 24 of bare vacancies, the root mean square difference was 5% in HSE06 and DD-PBE0, 10% in r²SCAN and 14% in HISS. ", "lab_check": "We found no measurement of single hops in a film, or of H⁻'s, so only H⁺'s long-range diffusion was tested. For H⁺ in crystalline In₂O₃, HSE06's diffusivity at 450 °C was 6 times the measured one, within our bar of 30 times, but its activation energy was 44% (0.21 eV) too high, which misses our bar of 25%. In amorphous InGaZnO₄, HSE06's diffusivity (a geometric mean of eight cells) was off from four measured ones by a factor of 12 (from the logarithms' root mean square), within the bar of 30, being about 12 times too low at 100 °C and 19 times too high at 400. Its activation energy was 54% (0.44 eV) over the slope through those four, which misses the bar of 25%, and the other methods' were 46 to 68% over. The search was widened after the first comparison, in which HSE06 had a factor of 14 and 61%. The four are from one study, by way of a later paper's figure, of films rich in H whose ratio we took to be 1:1:1, and don't lie on one line: deuterium's slope up to 200 °C is 0.89 eV, and H's from 300 °C is 1.29. In crystalline ZnO, where we set no bar as measured slopes disagree, HSE06's diffusivity at 300 °C was about 85 times two measured ones, which traps may lower. Models of films' anneals and transistors' drift that were built on like calculations have missed their tests against measurements.", "cell": {"atoms": "In24 Ga24 Zn24 O96", "side_Å": 13.34, "film's_density_g/cm³": 5.24}, "site": "cell 8, site 117, an O that was chosen at random, apart from its cell's others", "charges": [{"charge": "+1", "start": {"hydrogen_is": "a hydroxyl", "hydrogen": [{"nearest_O_Å": 0.968, "next_O_Å": 2.32, "between_those_O_Å": 3.28, "nearest_O's_metals": "Zn at 1.91 Å (3 O), Zn at 1.95 Å (4 O)", "Bader_charge_e": 0.6}]}, "search": "15 relaxations at neighbouring places, 56 NEBs and 64 saddles", "hops": [{"hop": "the proton moves to another O", "saddles_on_the_way": 4, "at_the_highest": "a rearrangement on the way", "H_moves_Å": [3.77], "film's_change": {"furthest_move": "Zn by 2.48 Å", "move_over_0.5_Å": "4 Zn and 6 O", "bonds_broken": "1 In–O, 2 Ga–O and 2 Zn–O", "bonds_made": "1 In–O and 4 Zn–O"}, "saddle": {"its_unstable_mode_moves_most": "H", "hydrogen": [{"nearest_O_Å": 0.977, "next_O_Å": 1.94, "between_those_O_Å": 2.9, "nearest_O's_metals": "Zn at 1.90 Å (3 O), Zn at 1.99 Å (4 O)", "Bader_charge_e": 0.57}], "atoms_within_3.5_Å_of_the_moving_H_xyz": "H 0.00 0.00 0.00; O -0.10 0.78 0.58; O 0.21 -1.31 -1.41; Zn -1.26 -0.16 1.75; Zn 1.55 -0.05 -1.57; Zn -1.20 1.87 -0.67; O -2.02 0.10 -1.25; Ga -1.10 -0.64 -2.56; O -0.63 -1.85 2.47; O 2.57 1.40 -1.85", "imaginary_wavenumber_cm⁻¹": 69}, "end": {"hydrogen_is": "a hydroxyl", "hydrogen": [{"nearest_O_Å": 0.966, "next_O_Å": 2.41, "between_those_O_Å": 2.61, "nearest_O's_metals": "Ga at 1.85 Å (4 O), Ga at 2.02 Å (5 O), Zn at 2.25 Å (4 O)", "Bader_charge_e": 0.58}]}, "end_over_the_start_eV": {"r²SCAN": 0.84, "HSE06": 0.82, "DD-PBE0": 0.77, "HISS": 0.71}, "barrier_eV": {"r²SCAN": 1.38, "HSE06": 1.4, "DD-PBE0": 1.35, "HISS": 1.35, "HSE06, relaxed": 1.42}, "barrier's_range_across_methods": {"eV": 0.07, "percent_of_their_mean": 5}, "repeats": [{"method": "r²SCAN in VASP 6.6.1, with its usual PAW potentials (In_d, Ga_d, Zn, O and H), at 600 eV and at the same k-point and structures. Where a filled level lies within 0.5 eV of the conduction edge, the lower of a singlet and a triplet is taken. A charged cell's PBEsol start warns of BRMIX, as it begins from neutral atoms.", "barrier_eV": 1.53}], "zero-point_change_eV": 0.05, "rates": {"100 °C": {"prefactor_THz": 0.51, "log10_of_the_rate_per_second": {"r²SCAN": -7.0, "HSE06": -7.2, "DD-PBE0": -6.6, "HISS": -6.5, "HSE06, relaxed": -7.4}, "range_in_decades": 0.9, "H's_rate_over_D's": 1.0}, "250 °C": {"prefactor_THz": 0.71, "log10_of_the_rate_per_second": {"r²SCAN": -1.5, "HSE06": -1.6, "DD-PBE0": -1.2, "HISS": -1.1, "HSE06, relaxed": -1.8}, "range_in_decades": 0.6, "H's_rate_over_D's": 1.0}, "400 °C": {"prefactor_THz": 0.81, "log10_of_the_rate_per_second": {"r²SCAN": 1.6, "HSE06": 1.4, "DD-PBE0": 1.8, "HISS": 1.8, "HSE06, relaxed": 1.3}, "range_in_decades": 0.5, "H's_rate_over_D's": 1.0}}, "notes": ["At the end, relaxing in HSE06 led to another structure, with a move of 0.6 Å, so that has no value."]}, {"hop": "the proton moves to another O", "saddles_on_the_way": 3, "H_moves_Å": [3.74], "film's_change": {"furthest_move": "Zn by 2.47 Å", "move_over_0.5_Å": "3 Zn and 8 O", "bonds_broken": "1 In–O, 2 Ga–O and 1 Zn–O", "bonds_made": "1 In–O and 4 Zn–O"}, "saddle": {"its_unstable_mode_moves_most": "H", "hydrogen": [{"nearest_O_Å": 1.226, "next_O_Å": 1.28, "between_those_O_Å": 2.5, "nearest_O's_metals": "Zn at 2.00 Å (4 O), In at 2.18 Å (5 O), In at 2.63 Å (7 O)", "Bader_charge_e": 0.6}], "atoms_within_3.5_Å_of_the_moving_H_xyz": "H 0.00 0.00 0.00; O 0.36 1.07 -0.48; O -0.46 -1.17 0.26; Zn 1.02 -0.07 -1.99; Zn -2.04 -1.10 -0.79; O -1.11 -0.16 -2.36; Zn 0.35 -2.59 -0.69; In -1.30 1.79 -1.69; O 1.67 -1.84 -1.81; Zn 1.83 2.16 2.04", "imaginary_wavenumber_cm⁻¹": 1193}, "end": {"hydrogen_is": "a hydroxyl", "hydrogen": [{"nearest_O_Å": 0.967, "next_O_Å": 2.76, "between_those_O_Å": 3.25, "nearest_O's_metals": "Zn at 2.05 Å (4 O), In at 2.26 Å (5 O), In at 2.31 Å (6 O)", "Bader_charge_e": 0.58}]}, "end_over_the_start_eV": {"r²SCAN": 0.35, "HSE06": 0.35, "DD-PBE0": 0.32, "HISS": 0.3, "HSE06, relaxed": 0.35}, "barrier_eV": {"r²SCAN": 1.56, "HSE06": 1.66, "DD-PBE0": 1.7, "HISS": 1.82, "HSE06, relaxed": 1.67}, "barrier's_range_across_methods": {"eV": 0.26, "percent_of_their_mean": 15}, "zero-point_change_eV": -0.16, "rates": {"100 °C": {"prefactor_THz": 1500.0, "log10_of_the_rate_per_second": {"r²SCAN": -5.9, "HSE06": -7.3, "DD-PBE0": -7.8, "HISS": -9.3, "HSE06, relaxed": -7.4}, "range_in_decades": 3.5, "H's_rate_over_D's": 7.1}, "250 °C": {"prefactor_THz": 260.0, "log10_of_the_rate_per_second": {"r²SCAN": -0.6, "HSE06": -1.6, "DD-PBE0": -2.0, "HISS": -3.1, "HSE06, relaxed": -1.7}, "range_in_decades": 2.5, "H's_rate_over_D's": 3.6}, "400 °C": {"prefactor_THz": 120.0, "log10_of_the_rate_per_second": {"r²SCAN": 2.4, "HSE06": 1.6, "DD-PBE0": 1.3, "HISS": 0.5, "HSE06, relaxed": 1.5}, "range_in_decades": 1.9, "H's_rate_over_D's": 2.7}}}, {"hop": "the proton moves to another O", "saddles_on_the_way": 3, "H_moves_Å": [1.99], "film's_change": {"furthest_move": "Zn by 2.56 Å", "move_over_0.5_Å": "4 Zn and 10 O", "bonds_broken": "1 In–O, 2 Ga–O and 2 Zn–O", "bonds_made": "1 In–O and 4 Zn–O"}, "saddle": {"its_unstable_mode_moves_most": "H", "hydrogen": [{"nearest_O_Å": 1.192, "next_O_Å": 1.31, "between_those_O_Å": 2.48, "nearest_O's_metals": "Ga at 1.87 Å (4 O), Ga at 1.88 Å (4 O)", "Bader_charge_e": 0.62}], "atoms_within_3.5_Å_of_the_moving_H_xyz": "H 0.00 0.00 0.00; O -0.11 -1.00 0.64; O -0.17 1.00 -0.83; Zn -1.84 -0.05 -1.16; Ga 0.20 -0.70 2.46; Zn 1.16 0.86 -2.19; Ga -0.49 -2.58 -0.31; O -0.13 1.08 2.53; Zn -1.75 1.62 1.69; O -2.97 0.66 0.33; O -1.94 -2.16 -1.39; O 0.40 -0.65 -3.19; O 1.14 -2.90 -1.15", "imaginary_wavenumber_cm⁻¹": 1017}, "end": {"hydrogen_is": "a hydroxyl", "hydrogen": [{"nearest_O_Å": 0.982, "next_O_Å": 2.13, "between_those_O_Å": 3.04, "nearest_O's_metals": "Ga at 1.91 Å (4 O), Ga at 1.91 Å (4 O)", "Bader_charge_e": 0.62}]}, "end_over_the_start_eV": {"r²SCAN": 1.32, "HSE06": 1.33, "DD-PBE0": 1.29, "HISS": 1.28, "HSE06, relaxed": 1.34}, "barrier_eV": {"r²SCAN": 1.56, "HSE06": 1.58, "DD-PBE0": 1.58, "HISS": 1.61, "HSE06, relaxed": 1.59}, "barrier's_range_across_methods": {"eV": 0.05, "percent_of_their_mean": 3}, "zero-point_change_eV": -0.12, "rates": {"100 °C": {"prefactor_THz": 110.0, "log10_of_the_rate_per_second": {"r²SCAN": -7.0, "HSE06": -7.3, "DD-PBE0": -7.2, "HISS": -7.7, "HSE06, relaxed": -7.5}, "range_in_decades": 0.7, "H's_rate_over_D's": 5.2}, "250 °C": {"prefactor_THz": 29.0, "log10_of_the_rate_per_second": {"r²SCAN": -1.5, "HSE06": -1.8, "DD-PBE0": -1.7, "HISS": -2.1, "HSE06, relaxed": -1.9}, "range_in_decades": 0.5, "H's_rate_over_D's": 3.2}, "400 °C": {"prefactor_THz": 14.0, "log10_of_the_rate_per_second": {"r²SCAN": 1.5, "HSE06": 1.3, "DD-PBE0": 1.4, "HISS": 1.1, "HSE06, relaxed": 1.2}, "range_in_decades": 0.4, "H's_rate_over_D's": 2.5}}}]}, {"charge": "−1", "start": {"hydrogen_is": "H on metal", "hydrogen": [{"nearest_O_Å": 2.617, "its_metals": "In at 1.85 Å (4 O), In at 2.12 Å (5 O)", "Bader_charge_e": -0.45}]}, "search": "41 relaxations at neighbouring places, 13 NEBs and 17 saddles, after pooling with another search in this cell", "ionising": "It can give electrons to the conduction band, as it becomes a hydroxyl. In r²SCAN the lowest such way found has its top 0.97 eV over the start. That is only an upper bound, and has no rate, since the band lies well over its true edge at this k-point. That way is lower than any hop that was found at this charge, so in r²SCAN it would probably ionise first.", "hops": [{"hop": "H moves among the metals", "saddles_on_the_way": 4, "H_moves_Å": [4.94], "film's_change": {"furthest_move": "O by 0.69 Å", "move_over_0.5_Å": "4 O", "bonds_broken": "2 In–O and 1 Zn–O", "bonds_made": "1 In–O and 1 Ga–O"}, "saddle": {"its_unstable_mode_moves_most": "H", "hydrogen": [{"nearest_O_Å": 2.384, "its_metals": "In at 1.88 Å (5 O), In at 2.38 Å (6 O)", "Bader_charge_e": -0.45}], "atoms_within_3.5_Å_of_the_moving_H_xyz": "H 0.00 0.00 0.00; In -0.63 -0.32 1.74; In 0.34 -2.32 -0.40; O -1.66 -1.70 0.15; O 1.48 -0.76 -1.87; Zn -2.23 -0.53 -1.20; O 1.13 0.82 2.24; O -1.28 0.63 -2.38; O 0.73 -2.12 1.66; O 1.71 1.99 -1.22; O -1.83 1.30 2.09; Ga 2.78 0.46 -1.29; In 1.73 2.43 0.98; In 2.35 -0.85 2.30; O 3.39 0.46 0.46", "imaginary_wavenumber_cm⁻¹": 145}, "end": {"hydrogen_is": "H on metal", "hydrogen": [{"nearest_O_Å": 2.443, "its_metals": "In at 1.81 Å (5 O), In at 2.10 Å (5 O)", "Bader_charge_e": -0.43}]}, "end_over_the_start_eV": {"r²SCAN": 0.62, "HSE06": 0.44, "DD-PBE0": 0.41, "HISS": 0.4, "HSE06, relaxed": 0.4}, "barrier_eV": {"r²SCAN": 0.97, "HSE06": 0.9, "DD-PBE0": 0.93, "HISS": 1.01, "HSE06, relaxed": 0.87}, "barrier's_range_across_methods": {"eV": 0.13, "percent_of_their_mean": 14}, "repeats": [{"method": "r²SCAN in VASP 6.6.1, with its usual PAW potentials (In_d, Ga_d, Zn, O and H), at 600 eV and at the same k-point and structures. Where a filled level lies within 0.5 eV of the conduction edge, the lower of a singlet and a triplet is taken. A charged cell's PBEsol start warns of BRMIX, as it begins from neutral atoms.", "barrier_eV": 0.96}], "zero-point_change_eV": -0.02, "other_saddles_that_slow_it": [{"over_r²SCAN's_highest_eV": {"r²SCAN": -0.12, "HSE06": -0.09, "DD-PBE0": -0.07, "HISS": -0.04}, "imaginary_wavenumber_cm⁻¹": 58, "zero-point_change_eV": -0.03, "prefactor_THz": {"100 °C": 15.0, "250 °C": 14.0, "400 °C": 13.0}}], "rates": {"100 °C": {"prefactor_THz": 11.0, "log10_of_the_rate_per_second": {"r²SCAN": -0.1, "HSE06": 0.9, "DD-PBE0": 0.5, "HISS": -0.7, "HSE06, relaxed": 1.2}, "range_in_decades": 1.9, "H's_rate_over_D's": 1.1}, "250 °C": {"prefactor_THz": 10.0, "log10_of_the_rate_per_second": {"r²SCAN": 3.6, "HSE06": 4.3, "DD-PBE0": 4.0, "HISS": 3.2, "HSE06, relaxed": 4.6}, "range_in_decades": 1.4, "H's_rate_over_D's": 1.1}, "400 °C": {"prefactor_THz": 10.0, "log10_of_the_rate_per_second": {"r²SCAN": 5.7, "HSE06": 6.2, "DD-PBE0": 6.0, "HISS": 5.3, "HSE06, relaxed": 6.4}, "range_in_decades": 1.1, "H's_rate_over_D's": 1.1}}, "notes": ["Its rates, and H's over D's (in r²SCAN), count the other saddle given too, while the barrier and the prefactor beside them are those of r²SCAN's highest alone. A height over it is from single points at both saddles, as the search left them, with spin tested only at a narrow gap. Relaxed HSE06 takes HSE06's."]}, {"hop": "H moves among the metals", "saddles_on_the_way": 2, "H_moves_Å": [3.64], "film's_change": {"furthest_move": "O by 0.84 Å", "move_over_0.5_Å": "4 O", "bonds_broken": "1 In–O and 1 Zn–O", "bonds_made": "1 In–O and 1 Zn–O"}, "saddle": {"its_unstable_mode_moves_most": "H", "hydrogen": [{"nearest_O_Å": 2.292, "its_metals": "Ga at 1.66 Å (4 O), In at 2.16 Å (4 O)", "Bader_charge_e": -0.45}], "atoms_within_3.5_Å_of_the_moving_H_xyz": "H 0.00 0.00 0.00; Ga 1.06 1.00 -0.80; In -2.01 0.73 -0.25; O 1.99 0.47 1.04; O -0.66 1.77 -1.40; O -1.95 -1.31 -0.49; O 1.13 -2.50 0.54; In -0.53 -2.22 -1.64; O 1.68 0.05 -2.30; Ga 2.48 -1.30 0.90; In 1.28 0.84 2.98; O -2.71 1.24 1.63; O 2.20 2.47 -0.91", "imaginary_wavenumber_cm⁻¹": 186}, "end": {"hydrogen_is": "H on metal", "hydrogen": [{"nearest_O_Å": 2.396, "its_metals": "In at 1.82 Å (5 O), Ga at 1.86 Å (4 O)", "Bader_charge_e": -0.45}]}, "end_over_the_start_eV": {"r²SCAN": 0.37, "HSE06": 0.22, "DD-PBE0": 0.2, "HISS": 0.17, "HSE06, relaxed": 0.21}, "barrier_eV": {"r²SCAN": 1.09, "HSE06": 1.02, "DD-PBE0": 1.04, "HISS": 1.11, "HSE06, relaxed": 1.02}, "barrier's_range_across_methods": {"eV": 0.09, "percent_of_their_mean": 9}, "zero-point_change_eV": -0.01, "rates": {"100 °C": {"prefactor_THz": 15.0, "log10_of_the_rate_per_second": {"r²SCAN": -1.5, "HSE06": -0.6, "DD-PBE0": -0.9, "HISS": -1.8, "HSE06, relaxed": -0.6}, "range_in_decades": 1.2, "H's_rate_over_D's": 1.0}, "250 °C": {"prefactor_THz": 16.0, "log10_of_the_rate_per_second": {"r²SCAN": 2.7, "HSE06": 3.4, "DD-PBE0": 3.2, "HISS": 2.5, "HSE06, relaxed": 3.4}, "range_in_decades": 0.9, "H's_rate_over_D's": 1.0}, "400 °C": {"prefactor_THz": 17.0, "log10_of_the_rate_per_second": {"r²SCAN": 5.1, "HSE06": 5.6, "DD-PBE0": 5.4, "HISS": 4.9, "HSE06, relaxed": 5.6}, "range_in_decades": 0.7, "H's_rate_over_D's": 1.1}}}, {"hop": "H moves among the metals", "saddles_on_the_way": 1, "H_moves_Å": [3.16], "film's_change": {"furthest_move": "O by 2.12 Å", "move_over_0.5_Å": "3 O and 1 Ga", "bonds_broken": "1 In–O and 1 Zn–O", "bonds_made": "2 In–O"}, "saddle": {"its_unstable_mode_moves_most": "O", "hydrogen": [{"nearest_O_Å": 2.468, "its_metals": "In at 1.79 Å (4 O), In at 1.93 Å (4 O)", "Bader_charge_e": -0.44}], "moving_O's_metals": "Ga at 1.81 Å (4 O), In at 2.07 Å (4 O), In at 2.52 Å (7 O)", "atoms_within_3.5_Å_of_the_moving_O_xyz": "O 0.00 0.00 0.00; Ga 1.65 0.47 -0.57; In -2.01 0.45 -0.19; H -1.18 1.43 -1.63; In -0.23 -2.04 -1.46; O 2.41 -0.16 1.03; O -2.05 -1.59 -0.57; O 1.68 -0.50 -2.18; In 1.29 0.40 2.77; O 1.08 -2.91 0.39; O 2.35 2.11 -0.92; O -2.84 0.88 1.64; Ga 2.67 -2.01 0.89", "imaginary_wavenumber_cm⁻¹": 140}, "end": {"hydrogen_is": "H on metal", "hydrogen": [{"nearest_O_Å": 2.619, "its_metals": "In at 1.81 Å (4 O), In at 1.96 Å (4 O)", "Bader_charge_e": -0.45}]}, "end_over_the_start_eV": {"r²SCAN": 0.32, "HSE06": 0.32, "DD-PBE0": 0.34, "HISS": 0.42, "HSE06, relaxed": 0.32}, "barrier_eV": {"r²SCAN": 1.29, "HSE06": 1.31, "DD-PBE0": 1.34, "HISS": 1.45, "HSE06, relaxed": 1.31}, "barrier's_range_across_methods": {"eV": 0.15, "percent_of_their_mean": 11}, "zero-point_change_eV": 0.0, "rates": {"100 °C": {"prefactor_THz": 26.0, "log10_of_the_rate_per_second": {"r²SCAN": -4.1, "HSE06": -4.3, "DD-PBE0": -4.7, "HISS": -6.1, "HSE06, relaxed": -4.3}, "range_in_decades": 2.0, "H's_rate_over_D's": 0.9}, "250 °C": {"prefactor_THz": 29.0, "log10_of_the_rate_per_second": {"r²SCAN": 1.0, "HSE06": 0.8, "DD-PBE0": 0.5, "HISS": -0.5, "HSE06, relaxed": 0.8}, "range_in_decades": 1.5, "H's_rate_over_D's": 0.9}, "400 °C": {"prefactor_THz": 30.0, "log10_of_the_rate_per_second": {"r²SCAN": 3.8, "HSE06": 3.7, "DD-PBE0": 3.4, "HISS": 2.7, "HSE06, relaxed": 3.6}, "range_in_decades": 1.1, "H's_rate_over_D's": 0.9}}}]}], "note_on_the_runs": "A run of rough relaxations has up to four, with the time of all and the steps of the longest.", "run_times": ["rough r²SCAN relaxations of a search, in our DFT code, 16 runs (169 atoms): 134 to 529 s each on 8 vCPUs (AMD EPYC, Intel Xeon).", "rough r²SCAN bands, with their saddles and descents, in our DFT code, 69 runs (169 atoms): 118 to 2,507 s each on 8 vCPUs (AMD EPYC, Intel Xeon).", "r²SCAN saddle search and single point, in our DFT code, 7 runs (169 atoms): 287 to 469 s each on 8 vCPUs (AMD EPYC, AMD EPYC 9755).", "single points in HSE06, DD-PBE0, HISS, with the search for lower states, in our DFT code, 9 runs (169 atoms): 43 to 65 s each on one H200.", "HSE06 saddle search and single point, in our DFT code, 5 runs (169 atoms): 32 to 36 s each on one H200.", "r²SCAN relaxation and single point, in our DFT code, 6 runs (169 atoms): 238 to 353 s each on 8 vCPUs (AMD EPYC, AMD EPYC 9755).", "HSE06 relaxation and single point, in our DFT code, 5 runs (169 atoms): 23 to 38 s each on one H200.", "the whole cell's rough r²SCAN force constants, by finite differences, in our DFT code, 5 runs (169 atoms): 186 to 229 s each on one H100.", "the whole cell's rough r²SCAN force constants, by finite differences, in our DFT code, 5 runs (169 atoms): 177 to 209 s each on one H200.", "single points in HSE06, DD-PBE0, HISS, with the search for lower states, in our DFT code, 3 runs (169 atoms): 39 to 45 s each on one H100.", "a rough r²SCAN saddle and its descents, in our DFT code, 2 runs (169 atoms): 593 to 1,066 s each on 4 vCPUs (AMD EPYC, AMD EPYC 9755).", "HSE06 saddle search and single point, in our DFT code (169 atoms): 69 s on one H100.", "HSE06 relaxation and single point, in our DFT code (169 atoms): 24 s on one H100.", "single points in r²SCAN, HSE06, DD-PBE0, HISS, with the search for lower states, in our DFT code, 3 runs (169 atoms): 44 to 53 s each on one H100."]}